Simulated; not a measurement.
{"formula": "Fr4MnSb2Cl12", "space_group": "R-3m", "property": "Mössbauer parameters", "of": {"nucleus": "121Sb"}, "method": {"name": "r²SCAN+rVV10", "program": "dft", "known_error": "In our tests its isomer shifts missed 16 measured ones by 0.5 mm/s on average, and its quadrupole couplings missed 83 measured ones of various elements, three of them Sb's, by 10% in the median."}, "notes": ["The parameters are for atoms at rest. Velocities are for the γ ray of 37.13 keV. They are calculated without the U, on the structure and in the magnetic order that r²SCAN+U+rVV10 gave. The coupling is eQVzz, for the ground level's tabulated quadrupole moment Q of −543 mb (Stone, IAEA, INDC(NDS)-0833, 2021).", "The hyperfine field rests on the calculated magnetic order, leaves out its orbital and dipolar parts, and isn't given as a value. At Sb in Pd₂MnSb it was 15% too large (Phys. Rev. C 13, OSTI 7362589).", "The isomer shift is against InSb, from the density at the nucleus by a straight line that is fitted to the measured shifts of 16 sites. In our tests that line put InSb itself at +0.47 mm/s, and not at zero. How well it ranks similar crystals hasn't been tested.", "Spin–orbit coupling is left out, which can move the gradients at and beside Sb. In our tests it moved some heavy elements' by next to nothing, and Bi's in Bi₂Se₃ by over half.", "The gradients are those of the magnetic state, whose order, uneven filling of the orbitals or slight distortion can give a site a gradient or an asymmetry that the structure's symmetry forbids.", "The remaining notes are on the crystal's structure and ground state.", "Nearly all the compounds of Fr from which the hull is built are copies of like elements' compounds, so a missing competing phase is likelier than usual.", "In our tests on five chlorides and bromides, the gap in r²SCAN with a U was up to 1.5 eV too narrow.", "r²SCAN+U+rVV10 can choose the wrong magnetic order, or give one to a crystal that really has none."], "structure": {"cell": {"a": 7.523, "c": 36.602}, "sites": [["Fr", "6c", 0, 0, 0.1236], ["Fr", "6c", 0, 0, 0.374], ["Mn", "3a", 0, 0, 0], ["Sb", "6c", 0, 0, 0.2467], ["Cl", "18h", 0.1587, 0.8413, 0.2086], ["Cl", "18h", 0.1575, 0.8425, 0.96]], "relaxed_in": "r²SCAN+U+rVV10 (U = 1.7 eV on Mn)", "starting_structure": "a guess, made by putting other elements into another crystal's structure, with its cell estimated from like compounds, by learned potentials and a fit to DFT's volumes"}, "values": {"sites": {"Sb": {"isomer_shift_mm_per_s": -9.23, "quadrupole_coupling_mm_per_s": 3.83, "Vzz_1e21_V_per_m2": -8.74, "asymmetry": 0.02, "Vzz_axis": "along c", "contact_hyperfine_field_T": null}}}, "ground_state": {"method": "r²SCAN+U+rVV10", "program": "dft", "energy_above_hull_meV_per_atom": 0, "magnetic_order": "antiferromagnetic"}, "notes_on_the_results": {"notes": ["At Sb the calculation gives a contact hyperfine field of size 4.8 T.", "By Löwdin's projections, Sb's valence shell holds 1.91 s and 1.99 p electrons, of which the p orbital along the axis of Vzz holds 0.71 electrons, and the two across it 0.64 each on average. These counts move charge from anions to cations, so they compare only between sites with like neighbours, and to about 0.03 electron. In our tests an imbalance of under 0.2 electron followed the gradient poorly. In a few test crystals an s electron was worth about −19 mm/s of shift, and a p electron +1.", "The remaining notes are on the crystal's structure and ground state.", "The spins lie 7.5 Å or more apart and hardly couple, so they would be paramagnetic at all but the lowest temperatures."]}, "run_times": {"this_property": ["r²SCAN+rVV10 single point, 3 runs (38 atoms, spin-polarised): from 1.9 min (9 k-points) to 4.3 min (36 k-points) on 16 vCPUs (Intel Xeon), summing to 8.1 min.", "r²SCAN+rVV10 single point with electric field gradients (38 atoms, 36 k-points, spin-polarised): 4.0 min on 16 vCPUs (Intel Xeon).", "Together these used 3.2 vCPU-hours."]}}